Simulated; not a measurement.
{"material": "GaN with Mg on 8.33% of the cation sites and Nb on 4.17% of the cation sites, stress-free", "series": ["GaN with 2n Mg on cation sites and n Nb on cation sites, in a cell of 48 formula units, stress-free: the number n changes", "GaN with 4 X on cation sites and 2 Nb on cation sites, in a cell of 48 formula units, stress-free: the element X changes", "GaN with 4 Mg on cation sites and 2 X on cation sites, in a cell of 48 formula units, stress-free: the element X changes"], "method": "Plane-wave PAW DFT in our DFT code, with static nuclei, in a neutral periodic cell of 48 formula units, Ga42Mg4Nb2N48. Structures were searched with the learned potential PET-MAD, which also proposed the steps, and relaxed on r²SCAN+rVV10's forces at the k-point (¼, ¼, ¼). Values in r²SCAN, PBEsol and LDA are each relaxed again in that functional, on its own lattice, and HSE06's are single points on the r²SCAN+rVV10 structures. Energies, gaps and charges are taken on four k-points that include Γ, after a search for lower electronic states, which also tries spin in the main method, and in the others if the gap is narrow. A gap is between the last filled and the first empty level there, a defect's included. The smooth cutoff is centred at 570 eV, or 510 eV in HSE06. The cell's size and c/a are free, and it keeps its hexagonal or cubic shape. The cations are in one fixed quasi-random arrangement. Coordinations are Hoppe's effective ones, with their weighted bond lengths. The layered structure is the wurtzite's own cell, relaxed with each column's mean buckling held at zero, so it needn't be a minimum. Rock salt and zinc blende have a quasi-random arrangement of their own. Two cells' levels are lined up by the mean electrostatic potential at their N atoms. There is no vibrational, surface or interface energy.", "known_errors": ["The checks against measurements give mean differences, for r²SCAN+rVV10 unless another method is named. Our marks were set beforehand. A value's is in brackets, and changes between compositions or stresses have to be within 50% of their size, with 80% going the right way.", "The lattice constant a, against AlScN and GaScN films: 0.8% off on 13 values (mark 1%); the changes are 31% off; 9 of 9 go the right way. This met our marks.", "The ratio c/a, against AlScN, AlBN, GaScN and ZnMgO films: 0.9% off on 20 values (mark 1.5%); the changes are 33% off; 12 of 12 go the right way. This met our marks.", "The HSE06 gap, against AlScN, AlBN, AlYN and ZnMgO films: 12% off on 13 values (mark 10%); the changes are 39% off; 7 of 8 go the right way. This missed our marks.", "The dopant's share past which rock salt is lower than wurtzite, against where it first appears in films: 33% off on 4 values (mark 25%). This missed our marks. It's 49% against 35 to 40% in AlScN, 37% against 58% in ZnMgO, and 19% against 30% in AlCrN.", "Other dopants weren't checked, nor the effects of vacancies or strain.", "VASP's r²SCAN+rVV10 differs by 1% on 7 energies (of 339 meV per formula unit on average).", "In undoped crystals, on 33 energies (of 350 meV per formula unit on average), the differences from the RPA are 3% for r²SCAN+rVV10, 5% for r²SCAN, 9% for PBEsol, 6% for LDA and 4% for HSE06.", "A doped cell's stress-free phases are searched twice, the second time harder. So a lower form may remain.", "Another quasi-random arrangement of the dopants changed 36 energies between phases by 5% on average, and 27 meV per formula unit at most."], "energy_over_the_wurtzite_phase_meV_per_formula_unit": {"layered hexagonal (held flat)": {"r²SCAN+rVV10": 389.0, "r²SCAN": 396.2, "PBEsol": 368.5, "LDA": 381.3, "HSE06": 391.5, "methods_agree_on_the_sign": "yes"}, "rock salt": {"r²SCAN+rVV10": 717.0, "r²SCAN": 771.6, "PBEsol": 684.2, "LDA": 694.9, "HSE06": 779.1, "methods_agree_on_the_sign": "yes"}, "zinc blende": {"r²SCAN+rVV10": 54.4, "r²SCAN": 54.6, "PBEsol": 50.5, "LDA": 51.0, "HSE06": 60.6, "methods_agree_on_the_sign": "yes"}}, "lowest_of_these": {"r²SCAN+rVV10": "wurtzite", "r²SCAN": "wurtzite", "PBEsol": "wurtzite", "LDA": "wurtzite", "HSE06": "wurtzite"}, "changes": {"from": "GaN, stress-free", "the layered hexagonal (held flat) phase's energy over the wurtzite phase's, in meV per formula unit": {"r²SCAN+rVV10": -101.2, "r²SCAN": -99.2, "PBEsol": -99.6, "LDA": -105.7, "HSE06": -98.2, "methods_agree_on_the_sign": "yes"}, "the rock salt phase's energy over the wurtzite phase's, in meV per formula unit": {"r²SCAN+rVV10": -174.3, "r²SCAN": -175.5, "PBEsol": -176.3, "LDA": -185.7, "HSE06": -176.0, "methods_agree_on_the_sign": "yes"}, "the zinc blende phase's energy over the wurtzite phase's, in meV per formula unit": {"r²SCAN+rVV10": 40.7, "r²SCAN": 40.6, "PBEsol": 38.9, "LDA": 40.2, "HSE06": 41.7, "methods_agree_on_the_sign": "yes"}, "the wurtzite phase's gap, in eV": {"r²SCAN+rVV10": -0.05, "r²SCAN": -0.04, "PBEsol": -0.04, "LDA": -0.08, "HSE06": -0.07, "methods_agree_on_the_sign": "yes"}, "the wurtzite phase's last filled and first empty levels, in eV": {"HSE06": [0.03, -0.04]}}, "phases": {"wurtzite": {"search": "PET-MAD relaxed 51 starts, of which 51 kept this phase, and r²SCAN+rVV10 refined 2.", "r²SCAN+rVV10": {"a_A": 3.204, "c_A": 5.191, "c_over_a": 1.62, "mean_u": 0.3779, "least_and_most_buckling_of_a_column_A": [0.57, 0.66], "volume_per_cation_site_A3": 23.07, "by_element": {"Ga": {"coordination": 4.0, "bond_A": 1.946, "bader_charge_e": 1.66}, "Mg": {"coordination": 4.0, "bond_A": 2.043, "bader_charge_e": 1.7}, "Nb": {"coordination": 3.9, "bond_A": 1.945, "bader_charge_e": 2.37}, "N": {"coordination": 4.0, "bond_A": 1.954, "bader_charge_e": -1.69}}}, "r²SCAN": {"a_A": 3.21, "c_A": 5.202}, "PBEsol": {"a_A": 3.209, "c_A": 5.202}, "LDA": {"a_A": 3.179, "c_A": 5.156}, "gap_eV": {"r²SCAN+rVV10": 2.32, "r²SCAN": 2.32, "PBEsol": 1.85, "LDA": 2.05, "HSE06": 3.19}}, "layered hexagonal (held flat)": {"r²SCAN+rVV10": {"a_A": 3.334, "c_A": 4.665, "c_over_a": 1.399, "mean_u": 0.5, "least_and_most_buckling_of_a_column_A": [0.0, 0.0], "volume_per_cation_site_A3": 22.45, "by_element": {"Ga": {"coordination": 3.6, "bond_A": 1.948, "bader_charge_e": 1.7}, "Mg": {"coordination": 4.2, "bond_A": 2.082, "bader_charge_e": 1.71}, "Nb": {"coordination": 4.0, "bond_A": 1.973, "bader_charge_e": 2.39}, "N": {"coordination": 3.7, "bond_A": 1.958, "bader_charge_e": -1.73}}}, "r²SCAN": {"a_A": 3.335, "c_A": 4.704}, "PBEsol": {"a_A": 3.34, "c_A": 4.679}, "LDA": {"a_A": 3.311, "c_A": 4.63}, "gap_eV": {"r²SCAN+rVV10": 1.85, "r²SCAN": 1.83, "PBEsol": 1.39, "LDA": 1.56, "HSE06": 2.65}, "last_filled_and_first_empty_levels'_shifts_from_the_wurtzite_phase_eV": {"HSE06": [0.53, -0.01]}}, "rock salt": {"search": "PET-MAD relaxed 51 starts, of which 51 kept this phase, and r²SCAN+rVV10 refined 2.", "r²SCAN+rVV10": {"a_A": 4.235, "volume_per_cation_site_A3": 18.99, "by_element": {"Ga": {"coordination": 5.9, "bond_A": 2.106, "bader_charge_e": 1.75}, "Nb": {"coordination": 5.7, "bond_A": 2.088, "bader_charge_e": 2.5}, "Mg": {"coordination": 6.0, "bond_A": 2.185, "bader_charge_e": 1.72}, "N": {"coordination": 5.9, "bond_A": 2.111, "bader_charge_e": -1.78}}}, "r²SCAN": {"a_A": 4.244}, "PBEsol": {"a_A": 4.245}, "LDA": {"a_A": 4.207}, "gap_eV": {"r²SCAN+rVV10": 1.68, "r²SCAN": 1.66, "PBEsol": 1.09, "LDA": 1.13, "HSE06": 2.42}, "last_filled_and_first_empty_levels'_shifts_from_the_wurtzite_phase_eV": {"HSE06": [0.11, -0.66]}}, "zinc blende": {"search": "PET-MAD relaxed 51 starts, of which 51 kept this phase, and r²SCAN+rVV10 refined 2.", "r²SCAN+rVV10": {"a_A": 4.522, "volume_per_cation_site_A3": 23.12, "by_element": {"Ga": {"coordination": 3.9, "bond_A": 1.946, "bader_charge_e": 1.64}, "Nb": {"coordination": 4.0, "bond_A": 1.948, "bader_charge_e": 2.36}, "Mg": {"coordination": 4.0, "bond_A": 2.039, "bader_charge_e": 1.69}, "N": {"coordination": 3.9, "bond_A": 1.953, "bader_charge_e": -1.68}}}, "r²SCAN": {"a_A": 4.532}, "PBEsol": {"a_A": 4.531}, "LDA": {"a_A": 4.489}, "gap_eV": {"r²SCAN+rVV10": 1.71, "r²SCAN": 1.71, "PBEsol": 1.27, "LDA": 1.34, "HSE06": 2.55}, "last_filled_and_first_empty_levels'_shifts_from_the_wurtzite_phase_eV": {"HSE06": [0.37, -0.27]}}}, "r²SCAN+rVV10_structure_of_the_wurtzite_phase": {"cell_A": [[9.611, 0.0, 0.0], [0.0, 11.098, 0.0], [0.0, 0.0, 10.382]], "fractional_positions": {"Ga": "0.0001 0.0020 0.0005; 0.1665 0.2488 0.0002; 0.9991 0.1667 0.2501; 0.1626 0.4151 0.2524; 0.0007 0.0007 0.4991; 0.1667 0.2508 0.4973; 0.9998 0.1676 0.7490; 0.1616 0.4127 0.7522; 0.0008 0.4992 0.0017; 0.1621 0.7528 0.0030; 0.0067 0.6629 0.2515; 0.1665 0.9182 0.2524; 0.9982 0.4959 0.5006; 0.1640 0.7532 0.4935; 0.9956 0.6635 0.7498; 0.1658 0.9230 0.7521; 0.3328 0.0019 0.0004; 0.5004 0.2497 0.0004; 0.3322 0.1691 0.2517; 0.4971 0.4112 0.2550; 0.5000 0.2476 0.4991; 0.3347 0.1651 0.7490; 0.3339 0.4934 0.0057; 0.5019 0.7533 0.9975; 0.3279 0.6648 0.2540; 0.4992 0.9233 0.2530; 0.4980 0.7555 0.4957; 0.5006 0.9239 0.7509; 0.6676 0.0017 0.0002; 0.8332 0.2475 0.0005; 0.6686 0.1661 0.2504; 0.6681 0.0005 0.4997; 0.8336 0.2501 0.4996; 0.6654 0.1666 0.7483; 0.8328 0.4157 0.7495; 0.6650 0.4969 0.9947; 0.8361 0.7520 0.9950; 0.8354 0.9229 0.2518; 0.6697 0.4918 0.5047; 0.8387 0.7527 0.5010; 0.6733 0.6648 0.7496; 0.8345 0.9188 0.7501", "Mg": "0.3328 0.0023 0.4989; 0.5014 0.4123 0.7490; 0.3321 0.4974 0.4942; 0.8372 0.4120 0.2500", "Nb": "0.3320 0.6684 0.7474; 0.6671 0.6675 0.2479", "N": "0.0013 0.9991 0.1876; 0.1654 0.2495 0.1870; 0.9990 0.1652 0.4386; 0.1573 0.4138 0.4369; 0.9997 0.0005 0.6886; 0.1670 0.2495 0.6883; 0.0006 0.1663 0.9369; 0.1668 0.4161 0.9396; 0.0064 0.5044 0.1852; 0.1678 0.7514 0.1886; 0.9989 0.6648 0.4394; 0.1585 0.9148 0.4366; 0.0003 0.4995 0.6910; 0.1623 0.7516 0.6890; 0.0003 0.6670 0.9376; 0.1658 0.9164 0.9405; 0.3330 0.0005 0.1889; 0.5014 0.2481 0.1884; 0.3325 0.1747 0.4350; 0.5089 0.4133 0.4389; 0.3324 0.9976 0.6965; 0.4997 0.2409 0.6853; 0.3332 0.1670 0.9394; 0.4990 0.4163 0.9463; 0.3333 0.4995 0.1934; 0.4972 0.7508 0.1876; 0.3332 0.6747 0.4398; 0.5090 0.9154 0.4365; 0.3234 0.5080 0.6963; 0.5043 0.7508 0.6879; 0.3327 0.6664 0.9390; 0.5005 0.9170 0.9399; 0.6668 0.9978 0.1876; 0.8332 0.2407 0.1848; 0.6688 0.1645 0.4381; 0.8336 0.4155 0.4454; 0.6689 0.9984 0.6889; 0.8332 0.2491 0.6897; 0.6660 0.1658 0.9372; 0.8336 0.4162 0.9401; 0.6594 0.5065 0.1870; 0.8363 0.7509 0.1875; 0.6682 0.6657 0.4362; 0.8339 0.9161 0.4386; 0.6730 0.5045 0.6897; 0.8349 0.7521 0.6885; 0.6673 0.6678 0.9403; 0.8339 0.9173 0.9388"}}, "run_times": ["one phase's search with PET-MAD, and its r²SCAN+rVV10 relaxations in our DFT code, 6 runs (96 atoms): 112 to 261 s each on 8 vCPUs (AMD EPYC, Intel Xeon).", "one route's r²SCAN+rVV10 relaxations and elastic bands in our DFT code, with starts and steps from PET-MAD (96 atoms): 1,556 s on 8 vCPUs (Intel Xeon).", "r²SCAN+rVV10 single points in our DFT code, with a search for lower electronic states and Bader charges (96 atoms): 1,916 s on 8 vCPUs (Intel Xeon).", "the phases, bands and saddle relaxed again in r²SCAN, in our DFT code, with steps from PET-MAD (96 atoms): 807 s on 8 vCPUs (Intel Xeon).", "r²SCAN single points in our DFT code, with a search for lower electronic states (96 atoms): 416 s on 8 vCPUs (Intel Xeon).", "the phases, bands and saddle relaxed again in PBEsol, in our DFT code, with steps from PET-MAD (96 atoms): 408 s on 8 vCPUs (Intel Xeon).", "PBEsol single points in our DFT code, with a search for lower electronic states (96 atoms): 84 s on 8 vCPUs (AMD EPYC).", "the phases, bands and saddle relaxed again in LDA, in our DFT code, with steps from PET-MAD (96 atoms): 561 s on 8 vCPUs (Intel Xeon).", "LDA single points in our DFT code, with a search for lower electronic states (96 atoms): 214 s on 8 vCPUs (Intel Xeon).", "HSE06 single points in our DFT code, with a search for lower electronic states (96 atoms): 3,570 s on 16 vCPUs (Intel Xeon)."]}